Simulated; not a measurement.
{"material": "amorphous Al₀.₇P₀.₃O₁.₈ on GaN", "family": "amorphous insulators on GaN and silicon carbide", "design": {"channel": "GaN", "host": "Al", "guest": "P", "share": 0.3, "nitrogen": 0}, "what": "band alignment of amorphous Al₀.₇P₀.₃O₁.₈ on GaN(0001)", "method": "The line-up is the mean of 10 stacks in r²SCAN, and the insulator's edges are the median of 6 vibrating cells in dielectric-dependent PBE0. All were quenched with the learned potential PET-MAD. The channel's edges are HSE06's, with spin–orbit coupling. The code is our DFT code, but for the channel's lattice and spin–orbit shift and the permittivity, which are VASP's. The interfaces are abrupt, with no interlayer. A stack has a gap if r²SCAN gives it over 0.3 eV at its one k-point. The others are averaged in, and the barriers are unsound if they are the majority. The optical permittivity is from r²SCAN in VASP.", "check_against_measurements": {"summary": "Barriers for holes were compared with 18 photoemission values from three groups, mostly of simple oxides on GaN. A change of insulator within one group's values was 0.63 eV off, against 1.03 eV for predicting no change, but among the metal oxides alone it was hardly better than predicting no change. Barriers for electrons failed the same check (1.6 eV off, no better than no change), and oxynitrides, the interface's own dipole and the other properties are unchecked.", "properties": {"barrier for holes": {"bar": "missed, with an error in a change of 0.63 eV, where 0.5 was allowed and predicting no change gives 1.03", "least_change_taken_as_resolved": "0.65 eV"}}, "failed": {"barrier for electrons": "an error in a change of 1.63 eV, against a bar of 0.50 and 1.60 for predicting no change"}}, "caveats": ["The hybrid's gaps of these glasses can miss those of real films by about 2 eV either way. Silica's is 9.9 eV against a measured 8.9 (Afanas'ev and Stesmans, 2000), and MgO's barriers on GaN are 2.3 eV for holes and 0.1 for electrons, against a measured 1.2 and 2.8 (Supardan and colleagues, 2019)."], "caution": "Some of these results are doubtful; see the notes after them.", "against_photoemission": "This very pair wasn't compared. In the check's Al₂O₃ on GaN, the insulator's conduction edge over the channel's valence edge is 0.13 eV above the median of 3 series of measurements (whose values span 0.8 eV), and the barrier for holes is within 0.1 eV of the median of 2 series of measurements (whose values span 0.8 eV). This design may miss by another amount.", "percent_of_stacks_with_a_gap": 100.0, "channel_gap_ev": 3.154, "values": {"electron_barrier_ev": 3.316, "hole_barrier_ev": 2.124, "insulator_gap_ev": 8.593, "density_g_cm3": 2.417, "optical_permittivity": 2.249}, "standard_errors_of_sampling": {"electron_barrier_ev": 0.195, "hole_barrier_ev": 0.204, "insulator_gap_ev": 0.086, "density_g_cm3": 0.038, "optical_permittivity": 0.019}, "definitions": "The barrier for holes is the channel's valence edge less the insulator's, and that for electrons is the insulator's conduction edge less the channel's. By our own rule, the glass's valence edge passes over one filled level for every 20 anions, which in oxides usually puts it 0.2 to 0.7 eV under the highest, and with nitrogen can put it further. Its conduction edge passes over up to as many empty levels that are spread over fewer than ten atoms.", "notes_on_the_results": {"known_limit": "Against 12 measured cases on GaN and SiC, ten of this method's conduction edges were within about 0.8 eV, as often high as low. MgO's was about 3 eV too low, and that of an oxide of Al and Ti 1.5 eV too high. So a change in the barrier for electrons between insulators was no better than predicting none. "}, "run_times": ["r²SCAN and HSE06 on the channel's crystal in our DFT code (4 atoms): 11 s on 16 vCPUs (Intel Xeon).", "melt, quench and vibrations of the glass with PET-MAD, 6 runs (112 atoms): 2,508 to 2,716 s each on 4 vCPUs (AMD EPYC).", "r²SCAN relaxation of the glass in our DFT code, 6 runs (112 atoms): 93 to 296 s each on 16 vCPUs (AMD EPYC, Intel Xeon).", "levels of the glass in our DFT code, once with HSE06 and twice with dielectric-dependent PBE0, 6 runs (112 atoms): 156 to 320 s each on 16 vCPUs (AMD EPYC).", "melt and quench of the insulator on the channel with PET-MAD, 10 runs (300 atoms): 800 to 1,832 s each on 16 vCPUs (AMD EPYC, Intel Xeon).", "r²SCAN relaxation of the stack in our DFT code, 10 runs (390 atoms): 252 to 470 s each on 16 vCPUs (AMD EPYC, Intel Xeon)."]}